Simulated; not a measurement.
{"formula": "C14H17N3S", "space_group": "P-1", "property": "band gap", "method": {"name": "HSE06, without phonons or spin–orbit coupling, but for the values that name the coupling", "program": "dft", "known_error": ""}, "notes": ["Coordinates of k are in the reciprocal axes of the conventional cell."], "structure": {"cell": {"a": 8.587, "b": 8.328, "c": 10.686, "alpha": 85.18, "beta": 69.2, "gamma": 65.82}, "sites": [["C", "2i", 0.0057, 0.0091, 0.3106], ["C", "2i", 0.0309, 0.1744, 0.1105], ["C", "2i", 0.0621, 0.8401, 0.7566], ["C", "2i", 0.1069, 0.5305, 0.1741], ["C", "2i", 0.1968, 0.0536, 0.0187], ["C", "2i", 0.2311, 0.6975, 0.6732], ["C", "2i", 0.224, 0.23, 0.3969], ["C", "2i", 0.2354, 0.4759, 0.2525], ["C", "2i", 0.277, 0.1115, 0.8933], ["C", "2i", 0.2933, 0.8766, 0.0424], ["C", "2i", 0.2971, 0.2446, 0.504], ["C", "2i", 0.4381, 1.0034, 0.7991], ["C", "2i", 0.4525, 0.7666, 0.9491], ["C", "2i", 0.4689, 0.1752, 0.1771], ["H", "2i", -0.0103, 0.4976, 0.224], ["H", "2i", 0.0341, 0.6989, 0.9264], ["H", "2i", 0.0557, 0.6732, 0.1672], ["H", "2i", 0.0779, 0.3131, 0.4273], ["H", "2i", 0.1629, 0.5423, 0.3531], ["H", "2i", 0.176, 0.4674, 0.0723], ["H", "2i", 0.1959, 0.806, 0.499], ["H", "2i", 0.2106, 0.2471, 0.8715], ["H", "2i", 0.242, 0.8242, 0.1364], ["H", "2i", 0.2277, 0.2017, 0.5986], ["H", "2i", 0.2388, 0.0958, 0.3829], ["H", "2i", 0.2761, 0.3805, 0.5217], ["H", "2i", 0.3471, 0.5176, 0.2065], ["H", "2i", 0.3988, 0.6256, 0.4754], ["H", "2i", 0.4435, 0.1634, 0.4733], ["H", "2i", 0.4918, 0.0562, 0.7056], ["H", "2i", 0.5208, 0.6335, 0.9736], ["N", "2i", 0.0564, 0.8882, 0.3709], ["N", "2i", 0.2822, 0.7165, 0.5412], ["N", "2i", 0.3124, 0.2866, 0.2686], ["S", "2i", 0.3538, 0.5201, 0.7373]], "relaxed_in": "r²SCAN+rVV10", "starting_structure": "a measured one from the Crystallography Open Database"}, "values": {"band_gap_eV": 2.42, "gap_type": "direct", "valence_top_at": "zone-boundary point k = (0, 0.5, −0.5)", "conduction_bottom_at": "zone-boundary point k = (0, 0.5, −0.5)", "least_direct_gap_eV": 2.42, "band_gap_with_spin_orbit_eV": 2.42}, "ground_state": {"method": "r²SCAN+rVV10", "program": "dft", "energy_above_hull_meV_per_atom": 174, "band_gap_eV": 1.87, "magnetic_order": "none"}, "notes_on_the_results": {"notes": ["The valence bands are as high at a point near k = (0.05, 0.17, −0.19), to within 0.01 eV.", "Spin–orbit coupling doesn't change the gap in r²SCAN on this structure, and so is taken not to change HSE06's.", "The remaining notes are on the crystal's structure and ground state.", "Its volume ends 8% smaller and its cell's b ends 6% shorter than in the measured structure from which it began. The calculation leaves out thermal and zero-point expansion."]}, "run_times": {"this_property": ["HSE06 single point with band energies (70 atoms, 18 k-points, bands at 7 k-points): 57 s on 32 vCPUs (Intel Xeon).", "r²SCAN single point, 2 runs (70 atoms): 12 s (18 k-points) and 38 s (75 k-points) on 16 vCPUs (Intel Xeon).", "r²SCAN single point with band energies, 2 runs (70 atoms, 18 k-points): 18 s (bands at 40 k-points) and 46 s (bands at 97 k-points) on 16 vCPUs (Intel Xeon).", "r²SCAN+SOC single point with band energies (70 atoms, 18 k-points, with a search for the band edges over many further k-points): 23 s on 16 vCPUs (Intel Xeon).", "Together these used 67 vCPU-minutes.", "Of these, the runs added for a study of the band edges with spin–orbit coupling (methods run: r²SCAN, r²SCAN+SOC) used 37 vCPU-minutes.", "A calculation may also rest on runs that weren't added for it."]}}